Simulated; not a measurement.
{"formula": "Na2ScBr5", "space_group": "Cmcm", "property": "refractive index and optical absorption", "method": {"name": "r²SCAN+rVV10 by independent particles, moved to HSE06's gap, without excitons, local fields, phonons or spin–orbit coupling", "program": "dft", "known_error": "In our tests on 54 crystals with direct gaps over 1.2 eV, it missed the refractive index measured below the gap by 3% on average, while Abbe numbers were about a quarter too high, and absorption near the edge was often only half the measured."}, "notes": ["The onsets rest on HSE06's gap, which is too narrow in such halides, and leave out excitons, which lower a real edge and so take back part of that error. In our tests on five, that gap lay from 1.5 eV under the measured edge of absorption to 0.3 above it.", "Coordinates of k are in the reciprocal axes of the conventional cell.", "The remaining notes are on the crystal's structure and ground state.", "The gap of a halide in r²SCAN+rVV10 is typically 25 to 35% too narrow, by our tests."], "structure": {"cell": {"a": 5.523, "b": 13.637, "c": 13.507}, "sites": [["Na", "8f", 0, 0.1571, 0.0638], ["Sc", "4c", 0, 0.8127, 0.25], ["Br", "4c", 0, 0.291, 0.25], ["Br", "8f", 0, 0.0517, 0.6197], ["Br", "8f", 0, 0.3193, 0.603]], "relaxed_in": "r²SCAN+rVV10", "starting_structure": "a calculated one from the Alexandria database"}, "values": {"refractive_index_at_long_wavelengths": 1.77, "electronic_permittivity": 3.12, "refractive_index_at_589_nm": 1.81, "refractive_index_at_589_nm_by_polarisation": {"along a": 1.78, "along b": 1.82, "along c": 1.84}, "birefringence_at_long_wavelengths": 0.054, "birefringence_at_589_nm": 0.061, "abbe_number": 22, "onset_of_direct_absorption_at_1_per_μm_eV": 4.36, "onset_above_band_gap_eV": 0.22, "onset_of_direct_absorption_at_10_per_μm_eV": 4.68, "direct_absorption_at_589_nm_per_μm": 0, "efficiency_of_an_ideal_solar_cell_0.5_μm_thick_by_direct_absorption_percent": 0.0}, "ground_state": {"method": "r²SCAN+rVV10", "program": "dft", "energy_above_hull_meV_per_atom": 79, "magnetic_order": "none"}, "notes_on_the_results": {"notes": ["Every transition is moved up by 0.96 eV, which makes the least direct gap 4.21 eV, as in HSE06. The band gap in HSE06 is 4.14 eV, and without phonons nothing is absorbed between the two.", "The transition across r²SCAN+rVV10's least direct gap, at a point near k = (0.11, 0.04, 0), is weak: its Kane energy 2|p|²/m is 0.03 eV, as a mean over polarisations (0.00 along a, 0.00 along b and 0.10 along c). The first transition at that point whose mean Kane energy is 1 eV or more lies 0.72 eV higher.", "Some polarisation reaches 1 per μm at 4.29 eV, and at 4.40 eV all of them do, a spread of 0.11 eV. By axis, it is first reached at 4.29 eV along a, 4.40 eV along b and 4.38 eV along c. In between, the strongest absorption falls back to 1.4 per μm, at 4.40 eV.", "Up to 11 eV, the mean ε₂, smoothed by 0.1 eV, has peaks of 4.0 at 4.9 eV, 2.0 at 6.6 eV and 2.3 at 7.3 eV."]}, "run_times": {"this_property": ["HSE06 single point with band energies (16 atoms, 12 k-points, bands at 6 k-points): 9 s on 16 vCPUs (AMD EPYC).", "r²SCAN+rVV10 single point with independent-particle optics (16 atoms, 30 k-points, 163 bands, k·p interpolation between the k-points): 1.8 min on 4 vCPUs (Intel Xeon).", "r²SCAN+rVV10 single point with independent-particle optics (16 atoms, 30 k-points, 1 k-point for the optics, 47 empty bands): 64 s on 4 vCPUs (Intel Xeon).", "Together these used 14 vCPU-minutes."]}}